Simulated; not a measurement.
{"formula": "Pd5Al3", "space_group": "Pbam", "property": "Bader charges", "method": {"name": "r²SCAN, with Bader's analysis of the density", "program": "our DFT code", "known_error": "In our tests on over 100 crystals, our DFT code's and VASP's mean charges of an element differed by 0.01 e in the median, and by about 0.3 e at most, in perchlorates, where our DFT code's match a calculation with all the electrons."}, "notes": ["Sites are numbered by element in the order of the structure's list, and are given only where an element's atoms differ by 0.05 e or more.", "A Bader charge is not an oxidation state: in a salt it's usually smaller, and in an alloy it also counts how the atoms share the space.", "Our own script averages the atoms' charges, and gives any maximum of the density on a bond between two like atoms of a non-metal or metalloid to those atoms.", "Electrons between the atoms, as in an electride, count as an atom's unless the density has a maximum there."], "caution": "The crystal's structure or ground state is in some doubt; see the notes after the results.", "structure": {"cell": {"a": 5.376, "b": 10.51, "c": 4.045}, "sites": [["Pd", "2a", 0, 0, 0], ["Pd", "4g", 0.096, 0.2673, 0], ["Pd", "4h", 0.187, 0.6061, 0.5], ["Al", "2c", 0, 0.5, 0], ["Al", "4h", 0.1641, 0.8581, 0.5]], "relaxed_in": "r²SCAN", "starting_structure": "a calculated one from the Materials Project"}, "values": {"mean_charges_e": {"Pd": -1.12, "Al": 1.86}, "charges_of_unlike_sites_e": {"Pd1": -1.04, "Pd2": -1.02, "Pd3": -1.25, "Al1": 1.98, "Al2": 1.8}, "mean_basin_volumes_Å3": {"Pd": 19.0, "Al": 6.4}}, "ground_state": {"method": "r²SCAN", "program": "our DFT code", "energy_above_hull_meV_per_atom": 0, "magnetic_order": "none"}, "notes_on_the_results": {"notes": ["The remaining notes are on the crystal's structure and ground state.", "Learned potentials relaxed some other structures of this formula and put them higher, and DFT didn't calculate them, so one may still be lower."]}, "run_times": {"this_property": ["Our DFT code, r²SCAN single point with Bader charges (16 atoms, 378 k-points): 30 s on 16 vCPUs (AMD EPYC)."]}}